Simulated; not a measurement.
{"formula": "InS", "space_group": "Pnnm", "property": "lattice thermal conductivity", "of": {"temperature_K": 600}, "method": {"name": "the phonons' Boltzmann equation with three-phonon, four-phonon and isotope scattering, and wave-like tunnelling between branches, on forces from r²SCAN", "program": "The DFT code, phono3py 4.13 and FourPhonon 1.3, with our own scripts for the force constants", "known_error": "In our test of r²SCAN near 300 K on 44 crystals that are bonded in three dimensions, it lay typically 13% above single crystals' measured values and 50% above polycrystals', and one in ten was off by a factor of 2."}, "notes": ["The conductivity is a mean over directions, for the perfect lattice as it is at 0 K, whether or not that survives to this temperature.", "The force constants were fitted to the forces in 140 randomly displaced supercells, with Born charges found by perturbation theory with r²SCAN.", "The strongest bonds set the cubic forces' share, which says little of a loosely held atom.", "The carriers' medians are weighted by the heat that each mode carries, and that of the free path needn't be the product of the other two. These medians follow whichever modes still carry the heat, so more scattering can raise them.", "The carriers' speed along a direction is only its part that way, and the figures that name no direction are of the mean.", "Branches are counted from the lowest at each wavevector.", "The phonons' mesh has 1,547 wavevectors, and a listed mode's share of the heat is that of all its equivalent wavevectors together. The modes nearest Γ also stand for the longer waves that the mesh misses, so their shares, and those of the lowest frequencies, depend on the mesh.", "Tunnelling between branches is in the conductivity, and is left out of the shares of the heat and of the medians.", "The grains' walls are taken to scatter every phonon. The values by axis within one grain have the bulk crystal's tunnelling.", "Wavevectors q are in the reciprocal axes of the conventional cell.", "The remaining notes are on the crystal's structure and ground state.", "The gap in r²SCAN is typically 20 to 30% too narrow, by our tests."], "values": {"conductivity_W_per_m_K": 2.9, "conductivity_by_axis_W_per_m_K": {"a": 1.5, "b": 3.1, "c": 4.1}, "isotopically_pure_conductivity_W_per_m_K": 2.9, "conductivity_in_100_nm_grains_W_per_m_K": 1.9, "conductivity_by_axis_within_one_100_nm_grain_W_per_m_K": {"a": 1.0, "b": 1.9, "c": 2.8}, "frequency_below_which_heat_is_carried_in_100_nm_grains_cm-1": {"50%": 42, "90%": 98}, "percent_of_heat_by_the_lowest_three_branches_in_100_nm_grains": 62, "lattice_thermal_diffusivity_mm2_per_s": 1.8, "isochoric_heat_capacity_MJ_per_m3_K": 1.63, "heat_carriers": {"median_free_path_nm": 43, "median_speed_km_per_s": 1.9, "median_lifetime_ps": 20, "percent_of_heat_capacity_that_carries_half_the_heat": 0.86}, "heat_carriers_along_the_best_direction": {"median_speed_km_per_s": 1.6, "median_lifetime_ps": 15, "percent_of_heat_capacity_that_carries_half_the_heat": 0.78}, "heat_carriers_along_the_worst_direction": {"median_speed_km_per_s": 1.3, "median_lifetime_ps": 19, "percent_of_heat_capacity_that_carries_half_the_heat": 0.4}, "frequency_below_which_heat_is_carried_cm-1": {"50%": 32, "90%": 85}, "percent_of_heat_by_frequency_cm-1": {"0 to 20": 20, "20 to 40": 42, "40 to 60": 16, "60 to 80": 10, "80 to 100": 6, "100 to 120": 2, "over 120": 4}, "percent_of_heat_by_branch": {"1": 27, "2": 25, "3": 22, "4": 4, "5": 5, "6": 2, "7 to 24": 14}, "modes_that_carry_the_most_heat": [{"branch": 3, "at": "q = (0, 0, 1/17)", "equivalent_wavevectors": 2, "frequency_cm-1": 19, "speed_km_per_s": 3.8, "lifetime_ps": 100, "percent_of_heat": 2.7}, {"branch": 3, "at": "q = (0, 1/7, 1/17)", "equivalent_wavevectors": 4, "frequency_cm-1": 25, "speed_km_per_s": 3.7, "lifetime_ps": 58, "percent_of_heat": 2.5}, {"branch": 3, "at": "q = (1/13, 1/7, 1/17)", "equivalent_wavevectors": 8, "frequency_cm-1": 30, "speed_km_per_s": 3.5, "lifetime_ps": 31, "percent_of_heat": 2.1}, {"branch": 3, "at": "q = (0, 1/7, 0)", "equivalent_wavevectors": 2, "frequency_cm-1": 21, "speed_km_per_s": 4.5, "lifetime_ps": 65, "percent_of_heat": 2.1}, {"branch": 2, "at": "q = (0, 1/7, 1/17)", "equivalent_wavevectors": 4, "frequency_cm-1": 19, "speed_km_per_s": 2.8, "lifetime_ps": 86, "percent_of_heat": 2.0}, {"branch": 2, "at": "q = (1/13, 1/7, 1/17)", "equivalent_wavevectors": 8, "frequency_cm-1": 22, "speed_km_per_s": 2.6, "lifetime_ps": 48, "percent_of_heat": 1.9}, {"branch": 3, "at": "q = (1/13, 1/7, 0)", "equivalent_wavevectors": 4, "frequency_cm-1": 27, "speed_km_per_s": 4.0, "lifetime_ps": 33, "percent_of_heat": 1.7}, {"branch": 3, "at": "q = (1/13, 0, 1/17)", "equivalent_wavevectors": 4, "frequency_cm-1": 25, "speed_km_per_s": 3.6, "lifetime_ps": 39, "percent_of_heat": 1.7}], "heat_capacity_weighted_anharmonic_linewidth_percent_of_frequency": 3.7, "cubic_forces_at_classical_thermal_displacements_percent_of_harmonic": 26, "four_phonon_percent_of_heat_carrying_phonons_scattering": 12, "tunnelling_percent_of_conductivity": 4}, "structure": {"cell": {"a": 4.706, "b": 10.657, "c": 3.964}, "sites": [["In", "4g", 0.124, 0.1194, 0], ["S", "4g", 0.042, 0.6552, 0]], "relaxed_in": "r²SCAN", "starting_structure": "a calculated one from the Materials Project"}, "ground_state": {"method": "r²SCAN", "program": "dft", "energy_above_hull_meV_per_atom": 0, "magnetic_order": "none"}, "notes_on_the_results": {"notes": ["The conductivity would be 14% higher without four-phonon scattering, and 3% lower in the relaxation-time approximation.", "Our own correction for the longest sound waves, which phono3py's mesh samples poorly, gives 10% of the conductivity.", "Tunnelling isn't calculated again for the mean values without four-phonon scattering, with one isotope of each element and in grains, but is held at 0.12 W/(m K).", "By the fitted force constants, the lowest optical mode at Γ is 41 cm⁻¹, moving the atoms mostly along c, with 81% of its kinetic energy on In and 19% on S; and the lowest mode of the waves that double the cell, at q = (0, 1/2, 0), is 27 cm⁻¹, moving the atoms mostly along c, with 79% of its kinetic energy on In and 21% on S. Under 40 cm⁻¹ the fit can be off by tens of cm⁻¹, and can hide a weak instability.", "A separate calculation of its harmonic spectrum, by frozen waves, found no imaginary mode at its own wavevectors.", "The remaining notes are on the crystal's structure and ground state.", "The crystal's relaxation began in space group P2_1/c with 8 atoms in the primitive cell, and ended within 0.03 Å of the higher symmetry of space group Pnnm."]}, "run_times": {"this_property": ["Drawing of randomly displaced supercells: 1 s on 4 vCPUs (Intel Xeon).", "r²SCAN single point, 76 runs: from 7 s (40 atoms, 2×2×2 k-mesh) to 21 s (40 atoms, 10 k-points) on 16 vCPUs, summing to 13 min.", "r²SCAN single point, 68 runs: from 16 s (24 atoms, 12 k-points) to 53 s (32 atoms, 10 k-points) on 4 vCPUs, summing to 26 min.", "r²SCAN DFPT permittivity and Born charges with their ground state (8 atoms, 80 k-points, further k-points of its own for the field's response): 21 s on 16 vCPUs (AMD EPYC).", "phono3py and FourPhonon, phonon Boltzmann transport with three-phonon scattering and randomly sampled four-phonon processes, after a fit of force constants to given forces (8 atoms, 1,547 three-phonon q-points): 4.8 min on 16 vCPUs (AMD EPYC).", "Together these used 6.7 vCPU-hours."]}}